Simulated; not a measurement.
{"step": "SiN* → N* + Si*", "face": "tetragonal WSi₂(112)", "about": "Part of a survey of atoms and small clusters of C, B, Si and P, some with N or O, which a precursor or co-reactant might leave in the thermal atomic layer deposition of WSi2 on itself. The slab was cut from the crystal at rev-vdW-DF2's lattice (a = 3.226, c = 7.858 Å), and is 8.4 Å thick, with its lowest 57% of atoms held and Si outermost. In rev-vdW-DF2 it had the lowest surface energy of 19 endings of 9 low-index faces that aren't polar, each in its smallest cell, at chemical potentials midway between those of the film's equilibria with its two neighbouring solids. In rev-vdW-DF2's tests of this slab with Cl, CO and an adatom, a finer k-mesh than the energies' moved an energy of adsorption by up to 0.005 eV (0.3%), a wider cell (where the site was the same) by 0.04 eV (2.4%), and more held layers by 0.09 eV (5.5%), where the percentages are of those energies' mean size. Its outer atoms shift off their symmetric places, in patterns that lie within 0.02 eV a cell of one another. The film is taken to be this form of the crystal, though it may grow in another, or be amorphous.", "method": "Plane-wave PAW DFT in our DFT code. rev-vdW-DF2 made the structures and vibrations, from starts that learned potentials proposed, and r²SCAN+rVV10, optB88-vdW and RPBE are single points on those structures. optB88-vdW is close kin to rev-vdW-DF2, so their agreement shows little, and RPBE has no dispersion, so it binds large fragments too weakly. A star marks what is adsorbed. Each fragment is alone in its cell on a clean face, where a film that grows is crowded and rough. Energies are electronic, with no zero-point energy unless they say so. The slab is W24Si60, with its lowest 48 atoms held, in a cell of 1.24 nm² by 22.5 Å, with a dipole correction. Its k-mesh is 2×2 shifted for structures and 3×3 for energies, which are extrapolated from a Gaussian smearing of 0.2 eV. Each energy had a search for lower electronic states. rev-vdW-DF2's also tested for a magnet, and the other methods have spin only where it found one. Wavenumbers are with the slab held still, so by the reduced mass the stretch of a bond to one of its atoms is too low, by up to about half where that atom is much the lighter. Reactants and products are each at their lowest found, and apart, from runs that aren't among those timed here. Atoms count as bonded within 1.22 times the sum of their covalent radii plus 0.1 Å, and hollows of different stacking aren't told apart.", "search": "The learned potential PET-MAD began 18 scans and 40 guesses with the bonds half made, and refined the lowest, which it also tried at 24 other places. Another learned potential climbed from 32 copies of the lowest tops. DFT tried 2 of the lowest paths, and a lower one may exist. Moves between sites and conformers are taken to be faster than the step. One calculator jumped between all these structures, which is the likely cause of any warning on its trajectory's energy.", "known_errors": ["Against 15 barriers of small molecules on Ru, Rh, Ir and NiAl, derived from measurements (three are those of functionals that match molecular beams, one of them RPBE), the mean absolute error was 0.41 eV (46% of the mean size) in rev-vdW-DF2, 0.50 (55%) in r²SCAN+rVV10, 0.35 (39%) in optB88-vdW and 0.16 (18%) in RPBE. On average rev-vdW-DF2 put the 7 from the gas 0.56 eV (77%) too low, the 5 splittings on the surface 0.29 eV (31%) too low and the 3 recombinations 0.28 eV (22%) too high. In rev-vdW-DF2, 29 differences between them of over 0.2 eV (0.87 on average) were 58% off, and 86% had the right sign. So rev-vdW-DF2 missed our pass mark (0.2 eV and 25%, with differences under 50% off and 85% right in sign). RPBE met it. Trends between faces are barely tested. No measured case had a halogen, a precursor or a large ligand, or was on Mo or a silicide.", "No measured case had B, Si, P, a bare cluster or a C–C scission, and the error in an energy of formation grows with each atom.", "A random 162 steps were searched again on PET-MAD alone, about three times as hard and from another seed. In rev-vdW-DF2 its top was over 0.1 eV lower (about 14% of a typical barrier) in 24, and that much higher in 11. Only 10 of the lower ones were converged saddles that lead to the products, and those were at most 0.5 eV lower.", "As a test of the program alone, VASP made r²SCAN+rVV10 single points on the same structures for 1099 steps of smaller fragments without spin. Its barriers differed from our DFT code's by a mean 0.004 eV (0.6% of their mean size), and by at most 0.03."], "outcome": "The top is a saddle that was converged on DFT's forces, with a negative curvature along its mode. DFT relaxations from its two sides gave the structures before and after it. Those could stop at 0.05 eV/Å, so either may be a shelf and no true minimum.", "top_above_the_reactants_eV": {"rev-vdW-DF2": 0.52, "r²SCAN+rVV10": 0.55, "optB88-vdW": 0.58, "RPBE": 0.49, "range": "0.09 eV, 17% of their mean size (0.06 eV without RPBE)"}, "reaction_energy_eV": {"rev-vdW-DF2": 0.03, "r²SCAN+rVV10": 0.0, "optB88-vdW": 0.09, "RPBE": -0.05, "range": "0.14 eV, of values near zero (0.09 eV without RPBE)", "signs": "differ, but only by RPBE's"}, "rates": {"about": "By transition-state theory, at kT/h over the highest in free energy of the top and the two sides, with no tunnelling, diffusion or count of equivalent paths. Where two fragments meet, a constant is per site, and is to be multiplied by both coverages. The adsorbate's atoms vibrate harmonically on a rigid slab, with imaginary modes and those under 50 cm⁻¹ raised to that, which understates the entropy of what is loosely bound.", "°C": [200, 300, 400], "forward": {"rev-vdW-DF2_zero_point_change_to_the_top_eV": -0.02, "rev-vdW-DF2_prefactor_over_the_top_at_300_°C_per_s": "6.4e+12", "log10_rate_constant_per_s": {"rev-vdW-DF2": [7.5, 8.4, 9.1], "r²SCAN+rVV10": [7.1, 8.2, 8.9], "optB88-vdW": [6.8, 7.9, 8.6], "RPBE": [7.7, 8.7, 9.3], "range": [0.9, 0.8, 0.7], "range_without_RPBE": [0.7, 0.5, 0.5]}}, "backward": {"rev-vdW-DF2_zero_point_change_to_the_top_eV": -0.02, "rev-vdW-DF2_prefactor_over_the_top_at_300_°C_per_s": "4.7e+12", "log10_rate_constant_per_s": {"rev-vdW-DF2": [7.6, 8.5, 9.2], "r²SCAN+rVV10": [7.0, 8.0, 8.7], "optB88-vdW": [7.6, 8.5, 9.2], "RPBE": [7.0, 8.0, 8.7], "range": [0.6, 0.5, 0.5], "range_without_RPBE": [0.6, 0.5, 0.5]}}}, "in_rev-vdW-DF2": {"apart": {"SiN*": "N to 2 Si and 1 W; Si to 2 Si and 1 W", "N*": "N to 2 Si and 1 W", "Si*": "Si to 4 Si and 1 W"}, "along_the_path": {"before": {"eV_against_the_top_on_the_structures_mesh": -0.21, "parting_N1–Si2_Å": 1.88, "bonded": "N to 2 Si and 1 W; Si to 3 Si and 1 W"}, "top": {"eV_against_the_top_on_the_structures_mesh": 0.0, "parting_N1–Si2_Å": 2.46, "bonded": "N to 2 Si and 1 W; Si to 4 Si and 1 W"}, "after": {"eV_against_the_top_on_the_structures_mesh": -0.23, "parting_N1–Si2_Å": 3.16, "bonded": "N to 2 Si and 1 W; Si to 4 Si and 1 W"}}, "at_the_top": {"bonds_to_the_slab_Å": {"N1–Si(s)": [1.76, 1.78], "N1–W(s)": [2.18], "Si2–Si(s)": [2.48, 2.54, 2.6, 2.86], "Si2–W(s)": [2.89]}, "bader_charge_e": -1.69, "bader_charges_e": {"N1": -1.96, "Si2": 0.27}, "work_function_eV": {"clean": 4.63, "with_it": 4.65}, "d_band_centre_of_the_bonded_atoms_when_clean_eV": -0.31, "largest_move_of_a_slab_atom_Å": 0.46, "wavenumbers_cm-1": "54 152 256 383 448 654", "structure_Å": "N1 0.00 0.00 0.44; Si2 -2.20 -1.07 0.74; W(s) -0.09 -1.43 -1.20; Si(s) -0.93 1.20 -0.45; Si(s) 1.75 0.10 0.10; Si(s) -2.53 -0.64 -1.74; Si(s) -4.14 -2.28 -0.50; Si(s) -1.37 -3.31 0.05"}}, "doubts": ["Some of these results are doubtful; see the notes after them."], "notes_on_the_results": {"doubts": ["SiN* moves distant atoms of the slab by up to 0.49 Å, so its energy may include a change of the face itself.", "On a rigid slab the saddle has no imaginary mode, so its lowest one is left out of the rates."]}, "run_times": ["a search for a fragment's poses with the learned potential PET-MAD (86 atoms): 125 s on 16 vCPUs (Intel Xeon).", "a search for a step's saddles with the learned potential PET-MAD (86 atoms): 535 s on 16 vCPUs (Intel Xeon).", "rev-vdW-DF2 search for a saddle and its ends in our DFT code, with the learned potential PET-MAD choosing the steps, 2 runs (86 atoms): 666 to 920 s each on 16 vCPUs (Intel Xeon).", "rev-vdW-DF2 relaxation of a slab in our DFT code (84 atoms): 26 s on 16 vCPUs (AMD EPYC).", "rev-vdW-DF2 single point on a slab in our DFT code, with a search for lower electronic states, 3 runs (84 to 86 atoms): 18 to 615 s each on 16 vCPUs (AMD EPYC, Intel Xeon).", "r²SCAN+rVV10 single point on a slab in our DFT code, with a search for lower electronic states, 2 runs (84 to 86 atoms): 68 to 264 s each on 16 vCPUs (AMD EPYC, Intel Xeon).", "optB88-vdW single point on a slab in our DFT code, with a search for lower electronic states, 2 runs (84 to 86 atoms): 23 to 41 s each on 16 vCPUs (AMD EPYC).", "RPBE single point on a slab in our DFT code, with a search for lower electronic states, 2 runs (84 to 86 atoms): 18 to 34 s each on 16 vCPUs (AMD EPYC, Intel Xeon).", "searches for saddles and their ends with a learned potential, and not DFT (86 atoms): 12 s on one shared H100.", "rev-vdW-DF2 force constants of an adsorbate by finite differences in our DFT code (86 atoms): 260 s on 16 vCPUs (Intel Xeon)."]}